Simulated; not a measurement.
{"formula": "ZnSc2S4", "space_group": "Fd-3m", "property": "an insulator's quasiparticle gap, as photoemission measures it", "method": {"name": "G₀W₀, starting from the crystal as relaxed in r²SCAN", "program": "dft", "settings": {"start": "r²SCAN"}, "as_run": ["G₀W₀ from r²SCAN, by the DFT code, on the structure that r²SCAN relaxed in the DFT code, with the screening's full dependence on frequency and without spin–orbit coupling or phonons."], "by_quantity": ["band gap, least direct gap: G₀W₀ from r²SCAN"], "in_general": "One step of many-body perturbation theory corrects a starting functional's band edges for screened exchange and correlation. Excitons, phonons and spin–orbit coupling, which usually lower absorption edges, are left out. Started from r²SCAN it averaged 0.1 eV above 24 simple solids' measured gaps, and started from HSE06 0.3, scattering by 0.2. From r²SCAN, shallow filled d levels left gaps too narrow, by 1.4 eV in CuCl and 0.5 in ZnO, probably partly because our basis is incomplete. The DFT code calculates the quasiparticle levels. Our own scripts extrapolate them in plane waves and k-points, interpolate the corrections onto the crystal's denser bands, and for heavy atoms may estimate spin–orbit coupling from its effect in r²SCAN."}, "notes": ["G₀W₀ from r²SCAN, by the DFT code, on the structure that r²SCAN relaxed in the DFT code, with the screening's full dependence on frequency and without spin–orbit coupling or phonons."], "caution": "Some of these results are doubtful; see the notes after them.", "values": {"band_gap_by_G₀W₀_from_r²SCAN_in_eV": 2.07, "least_direct_gap_by_G₀W₀_from_r²SCAN_in_eV": 2.07, "excess_of_the_least_direct_gap_over_the_band_gap_by_G₀W₀_from_r²SCAN_in_eV": 0}, "structure": {"origin_choice": 2, "cell": {"a": 10.491}, "sites": [["Zn", "8a", 0.125, 0.125, 0.125], ["Sc", "16d", 0.5, 0.5, 0.5], ["S", "32e", 0.2545, 0.2545, 0.2545]], "relaxed_in": "r²SCAN", "starting_structure": "a calculated one from the Materials Project"}, "notes_on_the_results": {"notes": ["Band gap by G₀W₀: 2.07 eV, direct, at Γ.", "In r²SCAN, G₀W₀'s two edge states lie 0.93 eV apart. With bare exact exchange in place of r²SCAN's exchange and correlation they would lie 8.5 eV apart, so screening takes back 6.4 eV. The quasiparticles' weights Z are 0.77 at the top and 0.78 at the bottom.", "Convergence: 64 k-points, with the screening and the empty bands cut off at 100 eV, give an unconverged 1.98 eV. Extrapolating the mesh, from 16 and 64 points, changes that by +0.01 eV. Extrapolating the basis, by runs with harder PAW files and cutoffs of up to 260 eV on a coarser mesh, and by a remainder that is fitted to higher cutoffs in small cells, changes it by +0.08 eV. The numerical error is about ±0.05 eV, mostly from the basis.", "G₀W₀ more than doubles r²SCAN's gap, so it depends more than usual on that start. In our tests on 14 such crystals, a start from HSE06 gave 0.1 to 1.3 eV more, with a median of 0.45. Spin–orbit coupling narrows r²SCAN's gap by 0.03 eV."], "on_the_method": {"caveats": ["The numerical error is about ±0.05 eV, mostly from the basis.", "G₀W₀ more than doubles r²SCAN's gap, so it depends more than usual on that start. In our tests on 14 such crystals, a start from HSE06 gave 0.1 to 1.3 eV more, with a median of 0.45."], "uncertainty_of_the_calculation": {"band gap": "0.05 eV"}}}, "run_times": {"this_calculation": ["G₀W₀@r²SCAN quasiparticle energies with their ground state, 4 runs (14 atoms): from 14 s (4 k-points, 771 bands, 105 eV screening cutoff) to 29 s (4 k-points, 1,455 bands, 165 eV screening cutoff) on 4 vCPUs (AMD EPYC), summing to 83 s.", "G₀W₀@r²SCAN quasiparticle energies with their ground state, 2 runs (14 atoms): 27 s (4×4×4 k-mesh, 713 bands, 100 eV screening cutoff) and 41 s (4 k-points, 2,814 bands, 260 eV screening cutoff) on 16 vCPUs (AMD EPYC).", "r²SCAN single point with band energies (14 atoms, 5×5×5 k-mesh, bands at 3 k-points): 6 s on 4 vCPUs (Intel Xeon 6975P-C).", "r²SCAN+SOC single point with band energies (14 atoms, 4×4×4 k-mesh, with a search for the band edges over many further k-points): 8 s on 16 vCPUs (AMD EPYC).", "Together these used 26 vCPU-minutes."]}}